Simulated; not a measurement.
{"formula": "Sr4Cu2Fe3O8Se2", "space_group": "I4/mmm", "property": "Bader charges", "method": {"name": "r²SCAN, with Bader's analysis of the density", "program": "our DFT code", "known_error": "In our tests on over 100 crystals, our DFT code's and VASP's mean charges of an element differed by 0.01 e in the median, and by about 0.3 e at most, in perchlorates, where our DFT code's match a calculation with all the electrons."}, "notes": ["Sites are numbered by element in the order of the structure's list, and are given only where an element's atoms differ by 0.05 e or more.", "A range is over the atoms of one site, which the magnetic order or its distortion makes unlike.", "A Bader charge is not an oxidation state: in a salt it's usually smaller, and in an alloy it also counts how the atoms share the space.", "Our own script averages the atoms' charges, and gives any maximum of the density on a bond between two like atoms of a non-metal or metalloid to those atoms.", "Electrons between the atoms, as in an electride, count as an atom's unless the density has a maximum there.", "The remaining notes are on the crystal's structure and ground state.", "r²SCAN binds monovalent Cu in oxides too weakly against divalent Cu and the metal, by about 0.1 eV for each Cu atom in our test against measurement. So it makes Cu₂O unstable against CuO and Cu, though the real one is stable.", "Without a U, r²SCAN can turn an insulating oxide or halide with moments into a metal.", "r²SCAN can give a metal moments that are too large, or that the real one lacks, and can choose the wrong order."], "caution": "The crystal's structure or ground state is in some doubt; see the notes after the results.", "structure": {"cell": {"a": 3.896, "c": 36.241}, "sites": [["Sr", "4e", 0, 0, 0.3426], ["Sr", "4e", 0, 0, 0.4483], ["Cu", "4d", 0, 0.5, 0.25], ["Fe", "2a", 0, 0, 0], ["Fe", "4e", 0, 0, 0.1061], ["O", "4c", 0, 0.5, 0], ["O", "4e", 0, 0, 0.0552], ["O", "8g", 0, 0.5, 0.117], ["Se", "4e", 0, 0, 0.2083]], "relaxed_in": "r²SCAN", "starting_structure": "a calculated one from the Open Quantum Materials Database"}, "values": {"mean_charges_e": {"Sr": 1.59, "Cu": 0.4, "Fe": 1.76, "O": -1.31, "Se": -0.96}, "charges_of_unlike_sites_e": {"Sr1": 1.54, "Sr2": 1.63, "Fe1": {"from": 1.83, "to": 1.9}, "Fe2": 1.71, "O1": -1.26, "O2": -1.3, "O3": -1.35}, "mean_basin_volumes_Å3": {"Sr": 16.5, "Cu": 13.1, "Fe": 8.0, "O": 13.0, "Se": 27.3}}, "ground_state": {"method": "r²SCAN", "program": "our DFT code", "energy_above_hull_meV_per_atom": 3, "magnetic_order": "ferrimagnetic"}, "notes_on_the_results": {"notes": ["The remaining notes are on the crystal's structure and ground state.", "In its magnetic order, a distortion shifts atoms by up to 0.07 Å, which is averaged out in the structure that is given."]}, "run_times": {"this_property": ["Our DFT code, r²SCAN single point with Bader charges (38 atoms, 168 k-points, spin-polarised): 2.7 min on 16 vCPUs (AMD EPYC)."]}}